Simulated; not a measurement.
{"series": "Substitutional Ni at the perfect 60° dislocation (glide set) in diamond-cubic elements", "what_changes": "the host", "about": "These values are gathered from the members' own records, and the series may have further members that aren't given here. A pair of members is compared in the methods that have both. The methods disagree on it if two put it in opposite orders, each by more than any stated margin, and it's otherwise too close to tell if one is within that margin. Signs are counted likewise. A percentage is null where the mean size is within the margin. Agreement between methods doesn't show that they're right.", "quantities": [{"quantity": "the binding energy at the best place found, with the Fermi level at mid-gap unless a note says otherwise, in eV (positive for attraction)", "methods_and_checks": ["Plane-wave PAW DFT, on periodic arrays of dislocations 1 to 4 nm apart. r²SCAN relaxed the structures, and the other methods are single points. This kind of calculation missed its small check against measurements. In Si, r²SCAN binds neutral O 44% and neutral B 90% more strongly than measured, and neutral Au 53% more weakly, though measurements average over sites. A weaker check of sites, mostly against images of nitride alloys, passed with 9 of 10: in eight cases in GaN, AlN and diamond (four from one experiment) r²SCAN puts the solute on the observed side of the core, as its size alone would, and in GaN it picks the dislocation that gathers more Al, but not the one that gathers more Mg. Binding energies in other hosts, and the charge levels, are unchecked."], "members": [{"member": "diamond", "note": "Its charge is −1 at the core and −1 in the perfect crystal.", "r²SCAN": 5.7, "HSE06": 5.44, "dielectric-dependent r²SCAN hybrid": 5.59}, {"member": "Si", "note": "Its charge is 0 at the core and −1 in the perfect crystal. In r²SCAN the clean cell would itself take up charge at that Fermi level, so the neutral line isn't the true reference there.", "r²SCAN": 1.97, "HSE06": 2.22, "dielectric-dependent r²SCAN hybrid": 2.03}], "agreement": {"margin": 0.03, "all methods": {"on_each_member's_sign": {"agree": 2, "disagree": 0}, "on_each_pair's_order": {"agree": 1, "disagree": 0}}, "HSE06 against r²SCAN": {"on_each_member's_sign": {"agree": 2, "disagree": 0}, "on_each_pair's_order": {"agree": 1, "disagree": 0}, "mean_difference": -0.005, "mean_absolute_difference_as_percent_of_the_mean_size": 6.6, "mean_absolute_difference_in_changes_between_members_as_percent_of_their_mean_size": 13.7}, "dielectric-dependent r²SCAN hybrid against r²SCAN": {"on_each_member's_sign": {"agree": 2, "disagree": 0}, "on_each_pair's_order": {"agree": 1, "disagree": 0}, "mean_difference": -0.025, "mean_absolute_difference_as_percent_of_the_mean_size": 2.2, "mean_absolute_difference_in_changes_between_members_as_percent_of_their_mean_size": 4.6}}}]}